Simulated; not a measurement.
{"formula": "CoSeI", "space_group": "Pmmn", "property": "plasma frequency and Fermi velocity", "method": {"name": "r²SCAN+rVV10", "program": "The DFT code and BoltzTraP2 26.3.1", "known_error": "In our tests on 28 metals, its plasma frequencies missed the measured ones by 13% in the median and were mostly too high, most of all in the magnets Fe and FeSn, at 1.7 and 2.6 times the measured."}, "notes": ["BoltzTraP2 interpolated the bands from 1620 irreducible k-points. The sums over the Fermi surface are at 300 K, without spin–orbit coupling. The plasma frequency is Drude's, unscreened. All electrons are taken to have one mean free path λ, which isn't calculated. Correlations that make electrons heavier are left out.", "These are the figures of the magnetic order that is given, and can change much with that order.", "The remaining notes are on the crystal's structure and ground state.", "Without a U, r²SCAN+rVV10 can turn an insulating oxide or halide with moments into a metal."], "caution": "The crystal's structure or ground state is in some doubt; see the notes after the results.", "values": {"plasma_frequency_eV": 2.01, "rms_fermi_velocity_1e5_m_per_s": 3.67, "resistivity_times_mean_free_path_1e-16_ohm_m2": 50.2, "lowest_plasma_frequency_eV": 0.75, "highest_plasma_frequency_eV": 3.19, "resistivity_times_mean_free_path_along_best_axis_1e-16_ohm_m2": 22.0, "resistivity_times_mean_free_path_along_worst_axis_1e-16_ohm_m2": 214, "spin_polarisation_of_current_percent": 55}, "structure": {"origin_choice": 2, "cell": {"a": 3.63, "b": 4.676, "c": 8.461}, "sites": [["Co", "2a", 0.25, 0.25, 0.1229], ["Se", "2b", 0.25, 0.75, 0.0584], ["I", "2b", 0.25, 0.75, 0.6623]], "relaxed_in": "r²SCAN+rVV10", "starting_structure": "a calculated one, made by putting other elements into a structure from the Materials Project or the Crystallography Open Database and relaxing it with the learned potential PET-OMat"}, "ground_state": {"method": "r²SCAN+rVV10", "program": "dft", "energy_above_hull_meV_per_atom": 70, "magnetic_order": "ferromagnetic", "kind_of_order_is_decided_in_this_method": false}, "notes_on_the_results": {"notes": ["The plasma frequency is 3.19 eV along b, 1.19 along a and 0.75 along c, with a root mean square of 2.01.", "The resistivity times λ is 22.0 × 10⁻¹⁶ Ω m² along b, 105 along a and 214 along c, with a harmonic mean of 50.2.", "The mean plasma frequency is 1.77 eV for the majority spin and 0.95 eV for the minority spin, which add in squares. In these sums the two spins have 0.17 and 0.10 states per eV and atom, with root-mean-square velocities of 4.05 and 2.88 × 10⁵ m/s. With one relaxation time, the current's spin polarisation is 55%, in favour of the majority spin.", "The remaining notes are on the crystal's structure and ground state.", "The magnetic order is undecided, since the lowest states are too close to rank with confidence. DFT often gives a metal weak moments that the real one lacks, so this one's may not be real."]}, "run_times": {"this_property": ["r²SCAN+rVV10 single point with band energies, 8 runs (6 atoms, 640 k-points, spin-polarised): from 13 s (bands at 100 k-points) to 77 s (bands at 810 k-points) on 16 vCPUs, summing to 4.0 min.", "BoltzTraP2, band interpolation and Boltzmann transport, 4 runs (6 atoms): from 4 s (9 bands, 100 irreducible k-points) to 26 s (10 bands, 1,620 irreducible k-points) on 4 vCPUs (AMD EPYC), summing to 42 s.", "Together these used 66 vCPU-minutes."]}}